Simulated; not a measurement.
{"formula": "Mg2Ag2Zn5Al", "space_group": "P4/mbm", "property": "plasma frequency and Fermi velocity", "method": {"name": "r²SCAN", "program": "The DFT code and BoltzTraP2 26.3.1", "known_error": "In our tests on 28 metals, its plasma frequencies missed the measured ones by 13% in the median and were mostly too high, most of all in the magnets Fe and FeSn, at 1.7 and 2.6 times the measured."}, "notes": ["BoltzTraP2 interpolated the bands from 2838 irreducible k-points. The sums over the Fermi surface are at 300 K, without spin–orbit coupling. The plasma frequency is Drude's, unscreened. All electrons are taken to have one mean free path λ, which isn't calculated. Correlations that make electrons heavier are left out."], "values": {"plasma_frequency_eV": 5.94, "rms_fermi_velocity_1e5_m_per_s": 9.19, "resistivity_times_mean_free_path_1e-16_ohm_m2": 14.2, "lowest_plasma_frequency_eV": 4.76, "highest_plasma_frequency_eV": 7.78, "resistivity_times_mean_free_path_along_best_axis_1e-16_ohm_m2": 9.33, "resistivity_times_mean_free_path_along_worst_axis_1e-16_ohm_m2": 19.3}, "structure": {"cell": {"a": 9.002, "c": 4.151}, "sites": [["Mg", "4g", 0.1792, 0.6792, 0], ["Ag", "4g", 0.3824, 0.8824, 0], ["Zn", "2c", 0, 0.5, 0.5], ["Zn", "8j", 0.0652, 0.1965, 0.5], ["Al", "2a", 0, 0, 0]], "relaxed_in": "r²SCAN", "starting_structure": "a calculated one from the Alexandria database"}, "ground_state": {"method": "r²SCAN", "program": "dft", "energy_above_hull_meV_per_atom": 111, "magnetic_order": "none"}, "notes_on_the_results": {"notes": ["The plasma frequency is 4.76 eV in the ab plane and 7.78 along c, with a root mean square of 5.94. On their own k-mesh, these sums have 0.27 states per eV and atom at the Fermi level.", "The resistivity times λ is 19.3 × 10⁻¹⁶ Ω m² in the ab plane and 9.33 along c, with a harmonic mean of 14.2."]}, "run_times": {"this_property": ["r²SCAN single point with band energies, 14 runs (20 atoms, 126 k-points): from 6 s (bands at 36 k-points) to 72 s (bands at 946 k-points) on 16 vCPUs, summing to 9.0 min.", "BoltzTraP2, band interpolation and Boltzmann transport, 6 runs (20 atoms): from 10 s (11 bands, 36 irreducible k-points) to 1.8 min (12 bands, 2,838 irreducible k-points) on 4 vCPUs (AMD EPYC), summing to 3.6 min.", "Together these used 2.6 vCPU-hours."]}}